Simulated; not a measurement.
{"material": "amorphous Sb₅₃Te₄₇", "family": "infrared chalcogenide glasses", "design": {"base": "Sb", "second": "Te", "second_percent": 47, "third": null, "third_percent": 0, "fourth": null, "fourth_percent": 0}, "nominal_atomic_percent": {"Sb": 53.0, "Te": 47.0}, "method": "One cell of this glass, which learned potentials quenched from the melt and DFT then relaxed. One cell's values scatter about the glass's. The melts were cooled under a load, which was chosen to bring six trial glasses near their measured densities. So fast a quench leaves more disorder than a real glass has, and the composition may really crystallise or unmix. VASP then calculated the cells in r²SCAN+rVV10 at one k-point, without spin. A cell counts as relaxed if no force is over 0.15 eV/Å. A learned potential proposes how the ions follow a strain or a field, and directions in which it slides are pinned. That can leave one cell's modulus a fifth too high. The moduli are Voigt's averages, an upper bound. Neighbours are counted within 0.4 Å of the sum of their covalent radii but not across four-membered rings, and their means are over the atoms. The mean bond length averages each kind of bond's median. The formation energy is from the elements' crystals and molecules, whose runs had their own cutoff and k-meshes, with no correction. The electrons' responses are plain r²SCAN's. The spectrum is of independent electrons on a finer mesh, with the empty bands raised by HSE06's shift. Tauc's line is fitted where α is 100,000 to 400,000 per cm. The index is at 1550 nm, from that spectrum alone. The index leaves out the defects' absorption, below the Tauc gap or under 0.25 eV in r²SCAN. A nearly gapless cell's index can be a fifth from the others'.", "check_against_measurements": {"summary": "Against measurements on chalcogenide films and glasses, this method's mean error, and its root-mean-square error in a change, were: density 3% low and 4% (32 cases, and 1 with no value); Young's modulus 14% low and 20% (32 cases); index 7% high and 11% (18 cases); dielectric constant κ 4% high and 24% (8 cases, and 2 with no value); Tauc gap 22% low and 29% (27 cases). Over amorphous materials of all sorts, they were 1% high and 2% for 50 bond lengths, and 1% high and 13% for 53 coordination numbers. Between like materials the Tauc gap did no better than predicting no change. There were too few cases to judge dielectric constant κ. No formation energy or thermal conductivity was compared.", "properties": {"density": {"bar": "met", "least_change_taken_as_resolved": "10%"}, "Young's modulus": {"bar": "missed, with an error in a change of 20%, against a bar of 13% and 44% for predicting no change", "least_change_taken_as_resolved": "22%"}, "refractive index": {"bar": "missed, with an error in a change of 11%, against a bar of 3.5% and 22% for predicting no change", "least_change_taken_as_resolved": "13%"}, "mean bond length": {"bar": "missed, with an error in a change of 2.7% among films, against a bar of 2% and 22% for predicting no change", "least_change_taken_as_resolved": "4%"}, "mean coordination number": {"bar": "missed, with an error in a change of 13% (15% among films), against a bar of 10% and 69% for predicting no change", "least_change_taken_as_resolved": "17%"}}, "failed": {"Tauc gap, between like materials": "an error in a change of 29%, against a bar of 9% and 24% for predicting no change"}}, "atoms_in_the_cell": {"Sb": 52, "Te": 46}, "density_g_per_cm3": 6.033, "youngs_modulus_gpa": 24.234, "mean_coordination": 2.878, "mean_bond_length_angstrom": 2.925, "formation_energy_ev_per_atom": 0.034, "bulk_modulus_gpa": 18.104, "shear_modulus_gpa": 9.489, "failures": [], "structure_from_the_learned_potential": {"cubic_cell_side_angstrom": 14.766, "positions_angstrom": {"Sb": [[10.312, 4.873, 0.506], [10.706, 2.233, 7.861], [1.247, 6.228, 13.638], [3.413, 4.602, 5.75], [12.48, 11.219, 5.745], [6.406, 2.805, 2.894], [9.318, 5.474, 5.494], [14.324, 14.121, 13.074], [11.118, 13.583, 4.42], [13.837, 8.269, 10.905], [0.495, 3.907, 2.284], [8.262, 8.535, 0.035], [8.367, 10.954, 11.192], [6.525, 9.588, 9.418], [7.803, 6.176, 11.329], [1.157, 7.308, 1.705], [1.169, 12.164, 5.929], [10.061, 11.38, 8.895], [10.347, 14.099, 7.283], [2.943, 8.604, 5.093], [13.35, 1.352, 9.868], [12.952, 10.508, 12.649], [2.695, 0.573, 4.46], [11.0, 3.892, 3.741], [10.954, 8.6, 8.683], [5.757, 7.926, 5.491], [8.798, 0.418, 10.53], [13.294, 7.356, 5.926], [6.577, 1.413, 14.585], [10.986, 2.165, 14.29], [4.792, 8.715, 0.469], [0.828, 0.452, 0.707], [12.651, 12.02, 9.948], [8.823, 1.433, 3.761], [1.214, 0.602, 11.072], [8.744, 2.584, 12.394], [6.497, 1.413, 8.974], [4.818, 0.184, 11.01], [3.524, 7.085, 9.53], [7.046, 14.019, 12.584], [1.363, 12.629, 10.048], [0.2, 5.249, 10.606], [11.672, 6.006, 12.959], [3.165, 4.482, 10.847], [0.891, 11.543, 12.761], [7.118, 12.109, 0.905], [13.232, 3.524, 12.171], [4.583, 12.167, 6.921], [0.365, 12.613, 2.068], [3.833, 2.188, 13.704], [11.569, 10.172, 1.816], [6.912, 14.054, 4.409]], "Te": [[1.576, 6.626, 6.689], [12.326, 2.165, 5.556], [5.323, 14.358, 1.717], [7.183, 5.42, 3.521], [14.556, 14.182, 4.319], [3.563, 6.334, 2.835], [11.775, 14.299, 11.745], [0.019, 3.752, 8.203], [8.288, 3.171, 6.729], [10.707, 8.904, 5.788], [9.892, 7.714, 2.152], [9.646, 8.325, 12.149], [13.392, 13.881, 7.865], [6.014, 3.503, 11.1], [6.284, 9.915, 2.56], [5.474, 5.955, 7.591], [6.88, 10.359, 6.416], [12.051, 5.558, 7.812], [3.918, 5.435, 13.66], [1.767, 8.643, 11.71], [5.196, 1.922, 5.344], [2.237, 9.769, 0.94], [10.277, 4.452, 10.822], [2.826, 10.069, 7.68], [3.452, 11.998, 4.179], [4.242, 12.291, 10.182], [8.892, 12.008, 3.738], [7.443, 13.795, 7.337], [12.951, 5.962, 3.448], [7.681, 5.342, 14.312], [1.079, 2.976, 4.948], [5.373, 7.963, 11.6], [12.569, 12.926, 1.012], [2.958, 14.126, 13.815], [13.106, 8.532, 14.738], [5.493, 10.968, 13.605], [0.657, 3.29, 13.902], [13.963, 9.644, 8.405], [13.202, 1.986, 2.005], [9.766, 11.057, 14.525], [14.228, 9.963, 3.922], [9.445, 0.374, 1.136], [2.993, 2.411, 1.757], [2.384, 14.462, 7.223], [2.892, 3.031, 8.194], [8.28, 7.451, 8.583]]}}, "structure_relaxed_by_dft": {"cubic_cell_side_angstrom": 14.975, "positions_angstrom": {"Sb": [[10.51, 4.864, 0.496], [10.633, 2.31, 8.008], [1.185, 6.498, 13.834], [3.333, 4.635, 5.962], [12.768, 11.582, 5.707], [6.502, 2.951, 2.834], [9.485, 5.655, 5.451], [14.444, 14.377, 13.262], [11.121, 13.838, 4.661], [14.08, 8.351, 10.882], [0.376, 4.123, 2.35], [8.558, 8.646, 14.919], [8.445, 11.253, 11.097], [6.659, 9.603, 9.535], [8.099, 6.195, 11.524], [1.085, 7.786, 1.627], [1.248, 12.482, 6.137], [10.139, 11.658, 8.911], [10.248, 14.331, 7.463], [2.673, 8.777, 5.504], [13.563, 1.381, 10.024], [13.133, 10.559, 12.562], [2.801, 0.769, 4.474], [11.201, 3.919, 3.869], [11.016, 8.729, 8.629], [5.505, 8.057, 5.439], [8.859, 0.367, 10.822], [13.707, 7.577, 6.253], [6.686, 1.329, 14.853], [11.079, 2.112, 14.519], [5.025, 8.787, 0.591], [0.819, 0.626, 0.68], [12.685, 12.384, 10.057], [8.845, 1.493, 3.745], [1.151, 0.536, 11.179], [8.821, 2.573, 12.609], [6.684, 1.472, 9.185], [4.859, 0.15, 11.117], [3.708, 7.145, 9.719], [7.045, 14.178, 12.782], [1.333, 12.763, 10.247], [0.149, 5.029, 10.725], [11.94, 5.919, 13.114], [3.238, 4.527, 10.972], [0.725, 11.841, 12.963], [7.279, 12.255, 0.904], [13.511, 3.262, 12.426], [4.723, 12.141, 7.017], [0.319, 12.426, 2.206], [4.025, 2.126, 13.953], [11.722, 10.424, 1.602], [6.94, 14.332, 4.357]], "Te": [[1.532, 6.609, 7.233], [12.364, 2.175, 5.779], [5.425, 14.511, 1.778], [7.42, 5.529, 3.439], [14.836, 14.261, 4.301], [3.166, 6.505, 3.058], [11.88, 14.408, 12.003], [0.016, 3.438, 8.475], [8.33, 3.492, 6.888], [11.063, 9.202, 5.755], [10.213, 7.877, 2.038], [10.068, 8.206, 12.417], [13.423, 14.09, 7.907], [6.091, 3.591, 11.365], [6.533, 10.087, 2.625], [5.501, 6.094, 7.575], [6.904, 10.322, 6.432], [12.122, 6.013, 7.983], [3.797, 5.584, 13.808], [1.777, 8.589, 11.887], [5.247, 2.156, 5.34], [2.539, 10.042, 0.759], [10.514, 4.391, 11.058], [2.863, 10.261, 8.015], [3.464, 11.852, 4.388], [4.237, 12.486, 10.388], [8.932, 12.236, 3.924], [7.404, 14.077, 7.411], [13.226, 5.906, 3.665], [7.913, 5.424, 14.477], [1.019, 2.989, 4.991], [5.642, 7.966, 11.774], [12.917, 13.078, 0.902], [3.012, 14.402, 13.95], [13.302, 8.758, 14.784], [5.657, 11.024, 13.869], [0.794, 3.088, 14.064], [14.171, 9.802, 8.457], [13.393, 2.066, 2.034], [9.908, 11.273, 14.54], [14.327, 10.102, 3.709], [9.668, 0.322, 1.27], [3.001, 2.507, 1.698], [2.501, 14.804, 7.241], [3.438, 3.004, 8.389], [8.431, 7.507, 8.645]]}}, "run_times": ["melt and quench on a learned NEP in LAMMPS, and an anneal on PET-MAD-S 1.6, 6 runs (98 to 102 atoms): 851 to 1,510 s each on 4 vCPUs (AMD EPYC, Intel Xeon).", "r²SCAN+rVV10 relaxation in VASP, 5 runs (98 to 102 atoms): 993 to 1,884 s each on 16 vCPUs (AMD EPYC, Intel Xeon).", "r²SCAN response to a field in VASP, with no result, 3 runs: 64 to 14,322 s each on 16 vCPUs (AMD EPYC).", "r²SCAN+rVV10 elastic constants in VASP, 5 runs (98 to 102 atoms): 784 to 2,168 s each on 16 vCPUs (AMD EPYC).", "HSE06 levels in VASP, 4 runs (98 to 102 atoms): 139 to 231 s each on 16 vCPUs (AMD EPYC).", "r²SCAN optical spectrum in VASP, 4 runs (98 to 102 atoms): 419 to 632 s each on 16 vCPUs (AMD EPYC, Intel Xeon).", "r²SCAN response to a field in VASP (102 atoms): 4,395 s on 16 vCPUs (AMD EPYC).", "r²SCAN+rVV10 force constants in VASP (102 atoms): 818 s on 16 vCPUs (AMD EPYC)."]}